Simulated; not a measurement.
{"formula": "Cu2MgGeTe4", "space_group": "I-42m", "property": "point defect", "of": {"defect": "Mg on Cu's site"}, "method": {"name": "r²SCAN+rVV10 supercell at one k-point, searched from several starting structures in PBEsol, corrected for its size, and set against HSE06's band edges", "program": "VASP 6.6.1, with our DFT code for the band edges and the permittivity, and pydefect 0.10.1 for the correction", "known_error": "This sort of defect wasn't checked systematically, but donors' levels deeper than 0.1 eV were 0.4 eV from measured ones on average, and anion vacancies' 0.6 eV; formation energies were 0.5 eV off for Schottky and Frenkel pairs, nearly all in halides, and a like calculation of neutral oxygen vacancies was 0.8 eV off."}, "notes": ["Only the nearest neighbours are listed, so longer bonds may be left out.", "The remaining notes are on the crystal's structure and ground state.", "The ground state's two gaps alone don't show whether spin–orbit coupling has inverted the bands.", "r²SCAN+rVV10 puts Cu's and Ag's filled d levels too high, so such a compound's gap is typically 0.6 to 1.1 eV too narrow, and can close.", "With spin–orbit coupling a gap in r²SCAN+rVV10 is usually too narrow, unless the bands are inverted, so it needn't be nearer the real one than the gap without."], "caution": "Some of these results are doubtful; see the notes after them.", "structure": {"cell": {"a": 6.142, "c": 11.887}, "sites": [["Cu", "4d", 0, 0.5, 0.25], ["Mg", "2a", 0, 0, 0], ["Ge", "2b", 0, 0, 0.5], ["Te", "8i", 0.2379, 0.2379, 0.3636]], "relaxed_in": "r²SCAN+rVV10", "starting_structure": "a calculated one from the Alexandria database"}, "values": {"host_band_gap_eV": 0.88, "stable_charges": [1, 0], "transition_levels": [{"charges": "+1/0", "above_valence_band_eV": 0.85, "below_conduction_band_eV": 0.03, "kind": "shallow donor"}], "formation_energy_with_fermi_level_at_valence_band_top_eV": {"+1": 0.1, "0": 0.95}, "formation_energy_with_fermi_level_in_mid_gap_eV": 0.54, "growth_for_these_energies": {"favours_the_defect": "most", "chemical_potentials_from_elements_at_0_K_eV": {"Mg": -1.92, "Cu": -0.13}, "in_equilibrium_with": ["the phases into which the crystal would decompose, in its place", "solid GeTe from Alexandria", "solid MgTe from the Materials Project", "solid Cu₃GeTe₄ (structure by analogy)"]}}, "ground_state": {"method": "r²SCAN+rVV10", "program": "our DFT code", "energy_above_hull_meV_per_atom": 31, "magnetic_order": "none"}, "notes_on_the_results": {"notes": ["Charges from +1 to −1 were calculated, in a supercell of 48 atoms whose images lie 11.4 Å apart. There, at one mean-value k-point, away from Γ, VASP relaxed ten defect structures with PBEsol, and then, with r²SCAN+rVV10, the best at each charge that the defect held. A relaxation stops, often at its first step in the second functional, once it is predicted to gain under 4 meV more in the first or 8 meV in the second, and that gain is counted. One that runs out of steps may have up to 50 meV left. The size correction (after Kumagai and Oba) uses a static permittivity of 11.1 to 12.3 by axis, from our DFT code's perturbation theory with r²SCAN. That functional gives this crystal a direct gap of only 0.43 eV, so the permittivity is a rough one, from a coarse k-mesh that avoids the points of high symmetry.", "Aligned by the mean electrostatic potential, HSE06's valence-band top lies 0.41 eV below r²SCAN+rVV10's, and its conduction-band bottom 0.10 eV above r²SCAN+rVV10's, whose gap is 0.36 eV with the supercell's settings. These values leave out spin–orbit coupling, which narrows the ground state's gap by 0.15 eV. Unless it is said below, a deep level stays put while those edges move, so its depth changes by that edge's shift.", "The level (+1/0) is shallow: no deeper state of its electron was found by a search that began in PBEsol, and a hydrogen-like model with a calculated band mass of 0.31 free-electron masses binds it by roughly 0.032 eV.", "At a charge of +1, it has 4 Te at 2.74 Å, where Cu had 4 Te at 2.56 Å.", "These energies put the crystal 31 meV per atom above its competing phases of other formulas, so it is taken as level with them, which narrows the chemical potentials' range or fixes them.", "At a charge of −1 the extra electrons spread widely from each of the search's usual starting structures that settled in PBEsol, whose conduction band lies too low. So four distorted starting structures were relaxed again at a k-point where that band lies 0.22 eV higher. None gave a settled structure with those electrons localised in the gap. A DX centre isn't ruled out."]}, "run_times": {"this_property": ["Our DFT code, r²SCAN single point, 2 runs (8 atoms): 12 s (75 k-points) and 17 s (200 k-points) on 4 vCPUs (Intel Xeon 6975P-C).", "Our DFT code, r²SCAN single point with band energies, 3 runs (8 atoms): from 18 s (75 k-points, bands at 4 k-points) to 72 s (5×5×5 k-mesh, bands at 70 k-points) on 4 vCPUs, summing to 1.9 min.", "Our DFT code, HSE06 single point with band energies (8 atoms, 75 k-points, bands at 2 k-points): 58 s on 16 vCPUs (AMD EPYC).", "Our DFT code, HSE06 single point (8 atoms, 75 k-points): 30 s on 16 vCPUs (AMD EPYC).", "Our DFT code, r²SCAN DFPT permittivity and Born charges with their ground state (8 atoms, 32 k-points): 7.1 min on 4 vCPUs (Intel Xeon 6975P-C).", "Our DFT code, r²SCAN DFPT Γ-point phonons with their ground state (8 atoms, 32 k-points): 16 min on 4 vCPUs (AMD EPYC 9R45).", "pydefect, finite-size charge corrections, 9 runs: 2 to 3 s each on 4 vCPUs (AMD EPYC), summing to 20 s.", "Its runs, timed or not, include those on the perfect crystal, and any on an element, but not those behind its hull of competing phases."]}}